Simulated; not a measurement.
{"formula": "Mg2AlTi3S8", "space_group": "R-3m", "property": "Bader charges", "method": {"name": "r²SCAN, with Bader's analysis of the density", "program": "our DFT code", "known_error": "In our tests on over 100 crystals, our DFT code's and VASP's mean charges of an element differed by 0.01 e in the median, and by about 0.3 e at most, in perchlorates, where our DFT code's match a calculation with all the electrons."}, "notes": ["Sites are numbered by element in the order of the structure's list, and are given only where an element's atoms differ by 0.05 e or more.", "A range is over the atoms of one site, which the magnetic order or its distortion makes unlike.", "A Bader charge is not an oxidation state: in a salt it's usually smaller, and in an alloy it also counts how the atoms share the space.", "Our own script averages the atoms' charges, and gives any maximum of the density on a bond between two like atoms of a non-metal or metalloid to those atoms.", "Electrons between the atoms, as in an electride, count as an atom's unless the density has a maximum there.", "The remaining notes are on the crystal's structure and ground state.", "Without a U, r²SCAN can turn an insulating sulfide or selenide with moments into a metal, as r²SCAN did GaV₄S₈ in our tests, though most such metals had no gap in HSE06 either.", "r²SCAN can give a metal moments that are too large, or that the real one lacks, and can choose the wrong order."], "caution": "The crystal's structure or ground state is in some doubt; see the notes after the results.", "structure": {"cell": {"a": 7.262, "c": 18.126}, "sites": [["Mg", "6c", 0, 0, 0.3749], ["Al", "3a", 0, 0, 0], ["Ti", "9d", 0.5, 0, 0.5], ["S", "6c", 0, 0, 0.241], ["S", "18h", 0.1513, 0.8487, 0.084]], "relaxed_in": "r²SCAN", "starting_structure": "a calculated one from the Alexandria database"}, "values": {"mean_charges_e": {"Mg": 1.68, "Al": 2.35, "Ti": 1.75, "S": -1.37}, "charges_of_unlike_sites_e": {"Ti": {"from": 1.73, "to": 1.79}, "S1": -1.29, "S2": -1.4}, "mean_basin_volumes_Å3": {"Mg": 6.3, "Al": 4.8, "Ti": 9.9, "S": 28.6}}, "ground_state": {"method": "r²SCAN", "program": "our DFT code", "energy_above_hull_meV_per_atom": 69, "magnetic_order": "ferromagnetic", "kind_of_order_is_decided_in_this_method": false}, "notes_on_the_results": {"notes": ["The remaining notes are on the crystal's structure and ground state.", "The magnetic order is undecided, since an order that lay near or below parallel spins in rougher runs has no final run on this structure.", "A distortion to a lower symmetry strains the crystal by up to 0.5% and shifts atoms by up to 0.02 Å, which is averaged out in the structure that is given."]}, "run_times": {"this_property": ["Our DFT code, r²SCAN single point with Bader charges (28 atoms, 200 k-points, spin-polarised): 6.6 min on 16 vCPUs (Intel Xeon)."]}}